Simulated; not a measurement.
{"formula": "LaAuTe2", "space_group": "Pbcm", "property": "lattice thermal conductivity", "of": {"temperature_K": 600}, "method": {"name": "the phonons' Boltzmann equation with three-phonon, four-phonon and isotope scattering, and wave-like tunnelling between branches, on forces from r²SCAN+rVV10", "program": "The DFT code, phono3py 4.13 and FourPhonon 1.3, with our own scripts for the force constants", "known_error": "In our tests near 300 K, some in PBEsol, crystals that were too anharmonic for this method or had imaginary modes came out at 0.3 to 4 times the measured value."}, "notes": ["The crystal is taken as perfectly ordered, and any mixing of its elements on one kind of site, as in a solid solution, would usually lower the conductivity, and greatly if their masses differ widely.", "An element's sites are numbered in the order in which the structure lists them.", "Wavevectors q are in the reciprocal axes of the conventional cell.", "The values leave out spin–orbit coupling.", "The remaining notes are on the crystal's structure and ground state.", "Without spin–orbit coupling, a narrow gap in r²SCAN+rVV10 of a compound of Sb, Te, Hg or Tl can be too wide as well as too narrow.", "With spin–orbit coupling a gap in r²SCAN+rVV10 is usually too narrow, so it needn't be nearer the real one than the gap without."], "caution": "Some of these results are doubtful; see the notes after them.", "structure": {"cell": {"a": 6.837, "b": 8.085, "c": 8.445}, "sites": [["La", "4d", 0.1765, 0.0449, 0.25], ["Au", "4c", 0.4927, 0.25, 0], ["Te", "4c", 0.9083, 0.25, 0], ["Te", "4d", 0.3655, 0.4229, 0.25]], "relaxed_in": "r²SCAN+rVV10", "starting_structure": "a calculated one from the Open Quantum Materials Database"}, "values": {"conductivity_W_per_m_K": null}, "ground_state": {"method": "r²SCAN+rVV10", "program": "dft", "energy_above_hull_meV_per_atom": 25, "magnetic_order": "none"}, "notes_on_the_results": {"notes": ["The conductivity isn't settled, since in displacements as large as thermal motion's at 600 K the cubic forces are 30.7% of the harmonic ones, and we trust force constants of the lattice at rest only up to 30%. Its phonons' widths are on average 6.0% of their frequencies. The fitted force constants give no imaginary phonon.", "The solution itself came to 0.65 W/(m K), as a mean over directions. That and the figures below may be far off, and count as no values. In our tests, crystals that were too anharmonic mostly came out at 0.4 to 0.9 times their measured conductivities, but CuI at 4 times. The force constants were fitted to the forces in 86 randomly displaced supercells, with Born charges found by perturbation theory with r²SCAN.", "By direction, the solution came to 0.41 W/(m K) along a, 0.75 along b and 0.78 along c.", "The heat capacity is 1.41 MJ/(m³ K). In displacements as large as classical thermal motion's, the cubic forces are 31% of the harmonic ones. The strongest bonds set that figure, which says little of a loosely held atom. Over all the modes, most of which carry little heat, the phonons' widths are on average 6.0% of their frequencies. Four-phonon collisions make 20% of the scattering of those that carry the heat.", "Half of the heat is carried by phonons below 27 cm⁻¹, and nine tenths below 91, in a spectrum that reaches 164. Half is carried by free paths of over 7.0 nm, in modes that hold 1.4% of the heat capacity. Half is carried by phonons that are faster than 1.3 km/s, and half by those that live longer than 6.0 ps. These medians follow whichever modes still carry the heat, so more scattering can raise them.", "By frequency, in steps of 20 cm⁻¹ from zero, the shares of the heat are 34, 30, 12, 9, 7 and 4%, with 3% above 120. By branch, counted from the lowest at each wavevector, the first 6 carry 25, 18, 17, 2, 1 and 1%, and the other 42 together 37%.", "These are the 8 modes with the largest shares of the heat on this mesh of 441 wavevectors, each with its number of equivalent wavevectors, its frequency, speed and lifetime, and their joint share: branch 3 at q = (0, 0, 1/7), ×2, 16 cm⁻¹, 2.8 km/s, 29 ps, 3.4%; branch 3 at q = (0, 1/7, 0), ×2, 18 cm⁻¹, 2.9 km/s, 22 ps, 3.0%; branch 1 at q = (0, 0, 1/7), ×2, 7 cm⁻¹, 1.3 km/s, 78 ps, 2.1%; branch 1 at q = (0, 1/7, 1/7), ×4, 11 cm⁻¹, 1.4 km/s, 36 ps, 1.9%; branch 1 at q = (1/9, 1/7, 1/7), ×8, 14 cm⁻¹, 1.4 km/s, 21 ps, 1.9%; branch 3 at q = (1/9, 0, 0), ×2, 16 cm⁻¹, 2.9 km/s, 15 ps, 1.8%; branch 3 at q = (1/9, 0, 1/7), ×4, 21 cm⁻¹, 2.4 km/s, 11 ps, 1.8%; branch 1 at q = (1/9, 0, 0), ×2, 7 cm⁻¹, 1.2 km/s, 85 ps, 1.7%. The modes nearest Γ also stand for the longer waves that the mesh misses, so their shares, and those of the lowest frequencies, depend on the mesh. The four-phonon rates are sampled at random, so the lifetime and share of a mode that is scattered mostly that way can be far off.", "It would be 21% higher without four-phonon scattering, the same with one isotope of each element, and the same by relaxation times. Tunnelling between modes gives 27% of it, or 0.17 W/(m K), which is left out of the shares of the heat above. Our own correction for the longest sound waves, which phono3py's mesh samples poorly, gives 9% of the conductivity. In grains of 100 nm, whose walls scatter every phonon, it is 0.57 W/(m K), or 88% as much. That includes 0.18 W/(m K) of tunnelling, which was calculated again with the walls' scattering added to the modes' widths. Of the heat in those grains, tunnelling aside, half is carried below 31 cm⁻¹ and nine tenths below 95, and the lowest three branches carry 54%. With tunnelling, the conductivity within such a grain is 0.35 W/(m K) along a, 0.67 along b and 0.69 along c. Tunnelling isn't calculated again for the mean values without four-phonon scattering and with one isotope of each element, but is held at 0.17 W/(m K).", "By the fitted force constants, the lowest optical mode at Γ is 31 cm⁻¹, with 46% of its kinetic energy on Au and 44% on Te (32% on Te2 and 12% on Te1); and the lowest mode of the waves that double the cell, at q = (1/2, 0, 0), is 20 cm⁻¹, moving the atoms mostly along c, with 44% of its kinetic energy on Te (24% on Te1 and 20% on Te2), 29% on Au and 27% on La. Under 40 cm⁻¹ the fit can be off by tens of cm⁻¹, and can hide a weak instability. A mode can be low because its atoms are heavy, so these shares needn't show which atom is held most loosely.", "At 600 K its phonons are strongly damped. Heat then also shifts their frequencies, which is left out, and can change the value by a third or more.", "A separate calculation of its harmonic spectrum, by frozen waves, found no imaginary mode at its own wavevectors."]}, "run_times": {"this_property": ["Drawing of randomly displaced supercells: 2 s on 4 vCPUs (AMD EPYC).", "r²SCAN+rVV10 single point, 90 runs: from 8 s (48 atoms, 4 k-points) to 2.3 min (80 atoms, 6 k-points) on 16 vCPUs, summing to 51 min.", "r²SCAN DFPT permittivity and Born charges with their ground state (16 atoms, 54 k-points, further k-points of its own for the field's response): 2.8 min on 16 vCPUs (Intel Xeon).", "phono3py and FourPhonon, phonon Boltzmann transport with three-phonon scattering and randomly sampled four-phonon processes, after a fit of force constants to given forces (16 atoms, 441 three-phonon q-points): 2.8 min on 16 vCPUs (AMD EPYC).", "Together these used 15 vCPU-hours."]}}